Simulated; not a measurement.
{"formula": "Fe2As", "space_group": "P4/nmm", "property": "Raman spectrum", "method": {"name": "harmonic modes at Γ, from force constants by displacements in r²SCAN", "program": "The DFT code, with our own scripts for the modes and their symmetries", "known_error": "In our tests on 8 metals, half of 23 measured Raman lines were met within 2.1%, but three were 13 to 15% off."}, "notes": ["Only a few kinds of bond are examined in naming a mode's motion, so it may also stretch others.", "The lines' areas aren't calculated.", "Scattering by magnons is left out.", "The k-points can move a metal's low modes far: in our tests a denser mesh raised one by half in one metal, and made a large imaginary one real in another.", "The remaining notes are on the crystal's structure and ground state.", "r²SCAN puts the magnetic metals Cr, Fe and Co too low in energy beside many of their compounds, so one that has been made can seem unstable, most of all where that element is among its competing phases.", "r²SCAN can give a metal moments that are too large, or that the real one lacks, and can choose the wrong order."], "caution": "Some of these results are doubtful; see the notes after them.", "values": {"lines_allowed_by_symmetry": 6, "strongest_line_cm-1": null, "strongest_line_percent_of_area": null, "strongest_line_efficiency_1e-9_per_cm_per_sr": null, "total_efficiency_1e-9_per_cm_per_sr": null, "lines": [{"frequency_cm-1": 107, "symmetry": "Eg", "kinetic_energy_and_motion": "Fe 69%, As 31%"}, {"frequency_cm-1": 151, "symmetry": "Eg", "kinetic_energy_and_motion": "As 58%, Fe 42%; stretches Fe–As"}, {"frequency_cm-1": 152, "symmetry": "A1g", "kinetic_energy_and_motion": "Fe 66%, As 34%"}, {"frequency_cm-1": 201, "symmetry": "B1g", "kinetic_energy_and_motion": "Fe 100%"}, {"frequency_cm-1": 223, "symmetry": "A1g", "kinetic_energy_and_motion": "As 66%, Fe 34%"}, {"frequency_cm-1": 273, "symmetry": "Eg", "kinetic_energy_and_motion": "Fe 89%"}], "optical_modes_by_where_symmetry_allows_them": {"Raman": "2A1g + B1g + 3Eg", "infrared": "2A2u + 2Eu"}}, "structure": {"origin_choice": 2, "cell": {"a": 3.83, "c": 5.72}, "sites": [["Fe", "2a", 0.75, 0.25, 0], ["Fe", "2c", 0.25, 0.25, 0.2793], ["As", "2c", 0.25, 0.25, 0.7186]], "relaxed_in": "r²SCAN", "starting_structure": "a measured one from the Crystallography Open Database"}, "ground_state": {"method": "r²SCAN", "program": "dft", "energy_above_hull_meV_per_atom": 42, "magnetic_order": "antiferromagnetic"}, "notes_on_the_results": {"notes": ["In r²SCAN the crystal has no gap, so any laser would be in resonance.", "A separate calculation of its harmonic spectrum, by frozen waves, found no imaginary mode at its own wavevectors.", "The remaining notes are on the crystal's structure and ground state.", "Its volume ends 7% larger than in the measured structure from which it began, which is beyond the usual error.", "Learned potentials relaxed some other structures of this formula and put them higher, and DFT didn't calculate them, so one may still be lower."]}, "run_times": {"this_property": ["r²SCAN finite-difference Γ-point phonons with their ground state (12 atoms, 486 k-points, spin-polarised): 10 min on 16 vCPUs (AMD EPYC)."]}}